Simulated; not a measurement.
{"formula": "Ta2O5", "space_group": "Pbam", "property": "Bader charges", "method": {"name": "r²SCAN, with Bader's analysis of the density", "program": "our DFT code", "known_error": "In our tests on over 100 crystals, our DFT code's and VASP's mean charges of an element differed by 0.01 e in the median, and by about 0.3 e at most, in perchlorates, where our DFT code's match a calculation with all the electrons."}, "notes": ["A Bader charge is not an oxidation state: in a salt it's usually smaller, and in an alloy it also counts how the atoms share the space.", "Our own script averages the atoms' charges, and gives any maximum of the density on a bond between two like atoms of a non-metal or metalloid to those atoms.", "The values leave out spin–orbit coupling.", "The remaining notes are on the crystal's structure and ground state.", "In a wide-gap oxide of Ti, V, Nb, Ta, Mo or W, the gap in r²SCAN is typically 0 to 15% below the measured edge of absorption, by our tests."], "caution": "The crystal's structure or ground state is in some doubt; see the notes after the results.", "values": {"mean_charges_e": {"Ta": 3.0, "O": -1.2}, "mean_basin_volumes_Å3": {"Ta": 10.8, "O": 17.7}}, "structure": {"cell": {"a": 5.603, "b": 12.125, "c": 3.563}, "sites": [["Ta", "4g", 0.1471, 0.1424, 0], ["O", "2a", 0, 0, 0], ["O", "4g", -0.1177, 0.2281, 0], ["O", "4h", 0.2364, 0.618, 0.5]], "relaxed_in": "r²SCAN", "starting_structure": "a calculated one from the Materials Project"}, "ground_state": {"method": "r²SCAN", "program": "our DFT code", "energy_above_hull_meV_per_atom": 114, "magnetic_order": "none"}, "notes_on_the_results": {"notes": ["The basins leave out 9% of the cell, where the density is under 0.001 electrons per bohr³.", "The remaining notes are on the crystal's structure and ground state.", "The crystal's relaxation moved far from the starting structure.", "The crystal lies 114 meV per atom above another structure of this formula, one built by analogy with a form of Nb₂O₅, in space group C2/c.", "Another structure of this formula, one from the Materials Project in space group C2/m, lies 101 meV per atom below the crystal."]}, "run_times": {"this_property": ["Our DFT code, r²SCAN single point with Bader charges (14 atoms, 160 k-points): 18 s on 4 vCPUs (AMD EPYC)."]}}